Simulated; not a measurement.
{"formula": "SrSnO3", "space_group": "Cmcm", "property": "point defect", "of": {"defect": "interstitial Sr"}, "method": {"name": "HSE06 supercell at one k-point, with the atoms held where r²SCAN left them after a search in PBEsol, and corrected for its size", "program": "VASP 6.6.1, with our DFT code for the band gap and the permittivities, and pydefect 0.10.1 for the correction"}, "notes": ["Charges from +2 to 0 were calculated, in a supercell of 50 atoms whose images lie 9.5 Å apart. There, at one mean-value k-point, away from Γ, VASP relaxed seven defect structures with PBEsol, and then, with r²SCAN, the best at each charge that the defect held. A relaxation stops, often at its first step in the second functional, once it is predicted to gain under 4 meV more in the first or 8 meV in the second, and that gain is counted. One that runs out of steps may have up to 50 meV left. The size correction (after Kumagai and Oba) uses a static permittivity of 11.0 to 13.3 by axis.", "VASP then ran HSE06 on four of the defect's structures and on the perfect cell, with the atoms held. Those are the states that were stable in r²SCAN or might become so, and the hybrid hasn't tested any other charge. The valence-band top is the perfect cell's highest level, moved by r²SCAN's step from its k-point to the true top, and the gap of 4.1 eV is HSE06's by our DFT code. These values leave out spin–orbit coupling, which hardly changes the ground state's gap.", "Only its likeliest places were calculated, so a lower one may have been missed. Only the nearest neighbours are listed, so longer bonds may be left out.", "The remaining notes are on the crystal's structure and ground state.", "The gap in r²SCAN is typically 20 to 30% too narrow, by our tests."], "caution": "Some of these results are doubtful; see the notes after them.", "values": {"host_band_gap_eV": 4.13, "stable_charges": [2, 0], "further_charges_may_be_stable": true, "transition_levels": [{"charges": "+2/0", "above_valence_band_eV": 3.47, "below_conduction_band_eV": 0.66}]}, "structure": {"cell": {"a": 3.187, "b": 10.78, "c": 7.706}, "sites": [["Sr", "4c", 0, 0.2562, 0.25], ["Sn", "4a", 0, 0, 0], ["O", "4c", 0, 0.9337, 0.25], ["O", "8f", 0, 0.3748, 0.5489]], "relaxed_in": "r²SCAN", "starting_structure": "a calculated one from the Alexandria database"}, "ground_state": {"method": "r²SCAN", "program": "our DFT code", "energy_above_hull_meV_per_atom": 68, "magnetic_order": "none"}, "notes_on_the_results": {"notes": ["As the Fermi level rises through the gap, the defect's charge goes from +2 to 0. (+2/0) lies 3.47 eV above the valence-band top and 0.66 eV below the conduction-band bottom. It takes more than one electron at once (negative U), and there the charge +1 lies 0.53 eV higher by a hydrogen-like estimate. No negative state was found to be stable in the gap.", "Counting from the valence-band top, the study from r²SCAN's energies, in the same gap, has (+2/0) at 3.60 eV.", "At a charge of +2, it has 4 O at 2.15 to 2.58 Å and 1 Sr at 2.59 Å, and one Sr atom has moved 1.3 Å away from it. At a charge of 0, it has 5 O at 2.18 to 2.55 Å.", "No run was made at a negative charge, since the search stops where PBEsol shows no level of the defect's own for more electrons, so such a state isn't ruled out.", "HSE06 often makes so wide a gap too narrow, by a few tenths of an eV or, in the widest, by over 2 eV, so levels may lie further from one edge or both than is given, and one just inside the true gap may be missed.", "The remaining notes are on the crystal's structure and ground state.", "The crystal lies 68 meV per atom above another structure of this formula, a measured one (COD 9014162) in space group Pnma."], "on_the_method": {"known_error": "This sort of defect wasn't checked systematically, but donors' levels deeper than 0.1 eV were 0.3 eV from measured ones on average, and anion vacancies' 0.5 eV."}}, "run_times": {"this_property": ["Our DFT code, r²SCAN single point (10 atoms, 80 k-points): 4 s on 4 vCPUs (AMD EPYC).", "Our DFT code, HSE06 single point with band energies (10 atoms, 48 k-points, bands at 1 k-point): 31 s on 16 vCPUs (Intel Xeon).", "Our DFT code, r²SCAN single point with band energies (10 atoms, 144 k-points, bands at 4 k-points): 9 s on 4 vCPUs (Intel Xeon).", "Our DFT code, r²SCAN DFPT Γ-point phonons, permittivity and Born charges with their ground state (10 atoms, 80 k-points, further k-points of its own for the field's response): 31 s on 16 vCPUs (Intel Xeon).", "pydefect, finite-size charge corrections, 17 runs: 1 to 2 s each on 4 vCPUs (AMD EPYC), summing to 30 s.", "Its runs, timed or not, include those on the perfect crystal, and the semilocal search for the defect's structures."]}}